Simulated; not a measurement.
{"formula": "Rb2OsCl5F", "space_group": "I4mm", "property": "relaxed structure and formation energy", "method": {"name": "r²SCAN+rVV10", "program": "dft"}, "notes": ["A learned potential took the relaxation's first steps, and DFT finished it. No distortion of lower symmetry was looked for, except any that an order of spins or orbitals brings, so the crystal may be unstable against one.", "The values with spin–orbit coupling rest on a further run, with no atom moved and the spins started along c. All the others leave it out.", "The hull is built from a list of measured and predicted phases of these elements, in the same method. Most of those were relaxed by a learned potential and then loosely by DFT, which in a few left the potential's cell as it was.", "In our tests the cohesive energies of 22 transition metals missed by 0.4 eV per atom on average, and a compound carries its elements' errors in proportion.", "A label such as Cl1 counts that element's sites, in the structure's order.", "The formation energy is relative to bcc Rb, hcp Os, Cl₂ molecules and F₂ molecules.", "Our list of phases has no other structure of this formula, so none was compared.", "Its gap is called direct or indirect in the zone of the magnetic cell, which is twice as large as the crystal's primitive cell and folds its bands.", "Without a U, the gap in r²SCAN+rVV10 of a compound with moments on an open d shell can be several times too narrow.", "With spin–orbit coupling a gap in r²SCAN+rVV10 is usually too narrow, so it needn't be nearer the real one than the gap without.", "The magnetic orders were compared without spin–orbit coupling, which is strong on Os, and can change which is lowest.", "r²SCAN+rVV10 can choose the wrong magnetic order, or give one to a crystal that really has none."], "caution": "Some of these results are doubtful; see the notes after them.", "values": {"formation_energy_eV_per_atom": -1.682, "energy_above_hull_meV_per_atom": 7, "cohesive_energy_eV_per_atom": 3.65, "band_gap_eV": 0.62, "gap_is_direct": false, "least_direct_gap_eV": 0.66, "density_g_per_cm3": 4.0, "volume_Å3_per_atom": 25.68, "magnetic_order": "antiferromagnetic", "kind_of_order_is_decided_in_this_method": true, "net_moment_μB_per_formula_unit": 0.0, "formation_energy_with_spin_orbit_eV_per_atom": -1.682, "band_gap_with_spin_orbit_eV": 0.37, "dimensions_of_bonding": 3, "is_polar": true, "nearest_neighbours_Å": {"Os–F": 1.92, "Os–Cl": 2.29, "Rb–Cl": 3.41}, "neighbours": {"Rb": "10 Cl (8 at 3.41 and 2 at 3.52 Å) and 2 F at 3.55 Å [RbCl₁₀F₂ cuboctahedron]", "Os": "1 F at 1.92 Å and 5 Cl (1 at 2.29 and 4 at 2.36 Å) [OsFCl₅ octahedron]", "Cl1": "1 Os at 2.29 Å and 4 Rb at 3.52 Å", "Cl2": "1 Os at 2.36 Å and 4 Rb at 3.41 Å", "F": "1 Os at 1.92 Å and 4 Rb at 3.55 Å"}, "lowest_mixture_of_other_formulas": [{"formula": "Rb2OsCl6", "space_group": "I4/mmm", "share_of_atoms": 0.833, "formation_energy_eV_per_atom": -1.515, "structure_is_by_analogy": true}, {"formula": "Rb2OsF6", "space_group": "P-3m1", "share_of_atoms": 0.167, "formation_energy_eV_per_atom": -2.556, "structure_is_by_analogy": true}], "energy_above_that_mixture_meV_per_atom": 7}, "structure": {"cell": {"a": 7.049, "c": 9.303}, "sites": [["Rb", "4b", 0, 0.5, 0], ["Os", "2a", 0, 0, 0.246], ["Cl", "2a", 0, 0, 0.0001], ["Cl", "8c", 0.2363, 0.2363, 0.2504], ["F", "2a", 0, 0, 0.4521]], "relaxed_in": "r²SCAN+rVV10", "before_relaxation": {"source": "a calculated one from the Alexandria database", "space_group": "I4mm", "cell": {"a": 7.305, "c": 9.659}, "sites": [["Rb", "4b", 0, 0.5, 0], ["Os", "2a", 0, 0, 0.2457], ["Cl", "2a", 0, 0, 0.0071], ["Cl", "8c", 0.2293, 0.2293, 0.2506], ["F", "2a", 0, 0, 0.4477]]}}, "notes_on_the_results": {"notes": ["By the formula's charges, its Os has four 5d electrons, and in an octahedron spin–orbit coupling usually leaves such an ion with no moment (J = 0). So the real crystal may well have no moments on Os, and no order of them. In our tests K₂OsBr₆ and Ba₂YIrO₆ kept their moments even with the coupling, though both are really non-magnetic (Warzanowski et al., doi:10.1103/PhysRevB.108.125120, 2023; and Hammerath et al., arXiv:1707.06027, 2017)."], "on_the_method": {"known_error": "On compounds with a large volume per atom in our tests, it missed measured formation enthalpies by 0.06 eV per atom and volumes by 1.7% on average. Its competing phases and elements may have used any of our builds. Put on one zero, their energies agreed within 0.13 meV per atom in nine of ten, but about one magnetic run in fifty ended in another state."}}, "run_times": {"relaxation_and_ground_state": ["The learned potential PET-MAD, first guess at the structure, which DFT may not use (9 atoms): 19 s on 4 vCPUs (AMD EPYC).", "r²SCAN+rVV10 single point, 8 runs: from 7 s (9 atoms, 72 k-points, light settings) to 35 s (9 atoms, 6×6×6 k-mesh, spin-polarised) on 4 vCPUs (Intel Xeon), summing to 2.4 min.", "r²SCAN+rVV10 single point, 3 runs (18 atoms, spin-polarised): from 5 s (48 k-points, light settings) to 13 s (64 k-points, light settings) on 16 vCPUs, summing to 25 s.", "r²SCAN+rVV10 relaxation (9 atoms, 75 k-points, spin-polarised, 6 steps): 10 s on 16 vCPUs (Intel Xeon).", "r²SCAN+rVV10 single point with band energies, 3 runs (18 atoms, spin-polarised): from 7 s (36 k-points, bands at 10 k-points) to 32 s (96 k-points, bands at 40 k-points) on 16 vCPUs, summing to 48 s.", "r²SCAN+rVV10+SOC single point with band energies, 2 runs (18 atoms, 36 k-points): 14 s (with a search for the band edges over many further k-points) and 31 s (bands at 10 k-points) on 16 vCPUs.", "Together these used 45 vCPU-minutes."]}}